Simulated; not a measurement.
{"formula": "KCuF3", "space_group": "I4/mcm", "property": "lattice thermal conductivity", "of": {"temperature_K": 600}, "method": {"name": "the phonons' Boltzmann equation with three-phonon, four-phonon and isotope scattering but none by spins, and wave-like tunnelling between branches, on forces from r²SCAN", "program": "The DFT code, phono3py 4.13 and FourPhonon 1.3, with our own scripts for the force constants", "known_error": "In our tests near 300 K, some in PBEsol, crystals that were too anharmonic for this method or had imaginary modes came out at 0.3 to 4 times the measured value."}, "notes": ["The forces are those of the antiferromagnetic state that was calculated, at 0 K. Heat that the spins carry is left out, and so is their scattering of phonons. That scattering would lower the lattice's part, above all where the spins are disordered. In our test at 300 K, MnF₂, MnO and MnTe, and NiO and Fe₂O₃ with a U, came out at 0.7 to 1.4 times their measured conductivities, but Cr₂O₃ at 3.4 times.", "An element's sites are numbered in the order in which the structure lists them.", "Wavevectors q are in the reciprocal axes of the conventional cell.", "The remaining notes are on the crystal's structure and ground state.", "r²SCAN can choose the wrong magnetic order, or give one to a crystal that really has none."], "caution": "Some of these results are doubtful; see the notes after them.", "structure": {"cell": {"a": 5.828, "c": 7.812}, "sites": [["K", "4a", 0, 0, 0.25], ["Cu", "4d", 0, 0.5, 0], ["F", "4b", 0, 0.5, 0.25], ["F", "8h", 0.2287, 0.7287, 0]], "relaxed_in": "r²SCAN", "starting_structure": "a measured one from the Crystallography Open Database"}, "values": {"conductivity_W_per_m_K": null}, "ground_state": {"method": "r²SCAN", "program": "dft", "energy_above_hull_meV_per_atom": 0, "magnetic_order": "antiferromagnetic"}, "notes_on_the_results": {"notes": ["The conductivity isn't settled, since in displacements as large as thermal motion's at 600 K the cubic forces are 34.4% of the harmonic ones, and we trust force constants of the lattice at rest only up to 30%. The fitted force constants give no imaginary phonon.", "Its phonons' widths are on average 16.6% of their frequencies, counting none as over 100%, where we trust this perturbation theory only up to 8%. Without four-phonon scattering, whose calculated rates are unsure once they are so high, the mean width would be 8.0%. The solution itself came to 1.12 W/(m K), as a mean over directions. That and the figures below may be far off, and count as no values. In our tests, crystals that were too anharmonic mostly came out at 0.4 to 0.9 times their measured conductivities, but CuI at 4 times. The force constants were fitted to the forces in 44 randomly displaced supercells, with Born charges found by perturbation theory with PBEsol+U, on the crystal as relaxed in that, with a U of 7 eV on Cu.", "By direction, the solution came to 0.98 W/(m K) in the plane of a and b, and 1.41 along c.", "The heat capacity is 3.03 MJ/(m³ K). In displacements as large as classical thermal motion's, the cubic forces are 34% of the harmonic ones. The strongest bonds set that figure, which says little of a loosely held atom. Over all the modes, most of which carry little heat, the phonons' widths are on average 16.6% of their frequencies, and would be 8.0% without four-phonon scattering. Four-phonon collisions make 34% of the scattering of those that carry the heat.", "Half of the heat is carried by phonons below 74 cm⁻¹, and nine tenths below 341, in a spectrum that reaches 550. Half is carried by free paths of over 1.5 nm, in modes that hold 2.5% of the heat capacity. Half is carried by phonons that are faster than 2.5 km/s, and half by those that live longer than 0.58 ps. These medians follow whichever modes still carry the heat, so more scattering can raise them.", "By frequency, in steps of 50 cm⁻¹ from zero, the shares of the heat are 32, 32, 11, 4, 3, 5, 4, 4 and 2%, with 4% above 450. By branch, counted from the lowest at each wavevector, the first 6 carry 20, 22, 18, 4, 3 and 3%, and the other 24 together 31%.", "These are the 8 modes with the largest shares of the heat on this mesh of 1,134 wavevectors, each with its number of equivalent wavevectors, its frequency, speed and lifetime, and their joint share: branch 3 at q = (1/9, 0, 0), ×4, 29 cm⁻¹, 4.6 km/s, 5.6 ps, 3.6%; branch 3 at q = (1/9, 0, 1/7), ×8, 46 cm⁻¹, 5.3 km/s, 2.1 ps, 3.1%; branch 3 at q = (0, 0, 1/7), ×2, 37 cm⁻¹, 5.9 km/s, 5.3 ps, 2.7%; branch 1 at q = (1/9, 0, 0), ×4, 17 cm⁻¹, 2.7 km/s, 9.4 ps, 2.1%; branch 1 at q = (1/9, 0, 1/7), ×8, 24 cm⁻¹, 2.7 km/s, 4.4 ps, 1.7%; branch 2 at q = (1/9, 0, 1/7), ×8, 25 cm⁻¹, 2.8 km/s, 4.1 ps, 1.7%; branch 2 at q = (1/9, 0, 0), ×4, 18 cm⁻¹, 2.7 km/s, 7.2 ps, 1.7%; branch 3 at q = (1/9, 1/9, 0), ×4, 42 cm⁻¹, 4.7 km/s, 2.7 ps, 1.6%. The modes nearest Γ also stand for the longer waves that the mesh misses, so their shares, and those of the lowest frequencies, depend on the mesh. The four-phonon rates are sampled at random, so the lifetime and share of a mode that is scattered mostly that way can be far off.", "It would be 48% higher without four-phonon scattering, the same with one isotope of each element, and the same by relaxation times, which treat every collision as resisting the flow. Tunnelling between modes gives 41% of it, or 0.46 W/(m K), which is left out of the shares of the heat above. Our own correction for the longest sound waves, which phono3py's mesh samples poorly, gives 6% of the conductivity. In grains of 100 nm, whose walls scatter every phonon, it is 1.08 W/(m K), or 96% as much. That includes 0.46 W/(m K) of tunnelling, which was calculated again with the walls' scattering added to the modes' widths. Of the heat in those grains, tunnelling aside, half is carried below 79 cm⁻¹ and nine tenths below 351, and the lowest three branches carry 57%. With tunnelling, the conductivity within such a grain is 0.94 W/(m K) along a, 0.94 along b and 1.36 along c. Tunnelling isn't calculated again for the mean values without four-phonon scattering and with one isotope of each element, but is held at 0.46 W/(m K).", "By the fitted force constants, the lowest optical mode at Γ is 56 cm⁻¹, with 99% of its kinetic energy on F (55% on F1 and 44% on F2); and the lowest mode of the waves that double the cell, at q = (1/2, 1/2, 0), is 60 cm⁻¹, with 100% of its kinetic energy on F (56% on F1 and 44% on F2). A mode can be low because its atoms are heavy, so these shares needn't show which atom is held most loosely.", "At 600 K its phonons are strongly damped. Heat then also shifts their frequencies, which is left out, and can change the value by a third or more.", "A separate calculation of its harmonic spectrum, by frozen waves, found no imaginary mode at its own wavevectors.", "The remaining notes are on the crystal's structure and ground state.", "Without a U, the gap in r²SCAN of a compound with moments on an open d shell can be several times too narrow."]}, "run_times": {"this_property": ["Drawing of randomly displaced supercells: 2 s on 4 vCPUs (AMD EPYC).", "r²SCAN single point, 48 runs (spin-polarised): from 14 s (60 atoms, 2×2×2 k-mesh) to 80 s (100 atoms, 12 k-points) on 16 vCPUs (AMD EPYC), summing to 30 min.", "PBEsol+U single point, 5 runs (20 atoms, spin-polarised): from 7 s (36 k-points, light settings) to 19 s (150 k-points) on 4 vCPUs (AMD EPYC), summing to 53 s.", "PBEsol+U search for the lowest filling of the orbitals, 2 runs (20 atoms, 8 k-points, spin-polarised, light settings): 4 to 9 s each on 4 vCPUs (AMD EPYC).", "PBEsol+U relaxation (20 atoms, 36 k-points, spin-polarised, 6 steps): 24 s on 4 vCPUs (Intel Xeon).", "PBEsol+U single point with band energies, 2 runs (20 atoms, 150 k-points, spin-polarised): 17 s (bands at 45 k-points) and 26 s (bands at 17 k-points) on 16 vCPUs (Intel Xeon).", "PBEsol+U DFPT permittivity and Born charges with their ground state (20 atoms, 64 k-points, 64-point k-mesh for the field's response in a reduced basis, spin-polarised): 84 s on 16 vCPUs (AMD EPYC).", "phono3py and FourPhonon, phonon Boltzmann transport with three-phonon scattering and randomly sampled four-phonon processes, after a fit of force constants to given forces (10 atoms, 1,134 three-phonon q-points): 3.6 min on 16 vCPUs (AMD EPYC).", "Together these used 9.5 vCPU-hours."]}}